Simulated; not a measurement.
{"formula": "CoRuO4", "space_group": "I4_1md", "property": "orbital make-up of the electronic states", "method": {"name": "r²SCAN+U (U = 2.3 eV on Co), with Löwdin's projections of the states", "program": "our DFT code", "known_error": "In our tests on eleven compounds of Cr to Ni, VASP's U, which acts on other orbitals than our DFT code's, gave the d states 1 to 9 points more of the valence edge, in one made the lowest empty state another band's, and moved the d states' centre up by up to 0.4 eV and the anion's p down by up to 0.6 in the five where those were compared, while another choice of orbitals often changes a share by 10 to 60% of itself."}, "notes": ["Our DFT code projects the states on free atoms' orbitals, made orthogonal by Löwdin's method, and our own script averages over energy, so counts and shares are approximate.", "A shell's centre is the mean energy of the middle 80% of its filled states, over all its element's atoms, and its marks are the means around their 10% and 90% points. Its count includes its share of the bonds, so a formally empty shell has one too.", "What a shell has below the lowest energy that is counted, as in the 2s bands of N, O and F, is left out, so its count can be short.", "Energies are from the Fermi level, and states are counted down to −12 eV. A shell may have gaps between its marks, so its centre is a mean and needn't be a level. Weight in a distant band can pull a mark far out, and the centre too.", "The U lowers the filled states of the shell that it acts on and raises the empty ones, so these figures depend on its size.", "Densities of states are of both spins, and are converged to about 5%, except beside narrow peaks and in dips. Those at the Fermi level are averaged over about 0.1 eV, so beside a steep edge they take in its tail.", "The rest of the states lies in shells that aren't named, such as most elements' outer s, or in no orbital, as between the atoms. Most metals' empty p shells aren't projected on, so their neighbours' counts and shares take in part of that weight.", "The remaining notes are on the crystal's structure and ground state.", "r²SCAN+U can choose the wrong magnetic order, or give one to a crystal that really has none."], "caution": "The crystal's structure or ground state is in some doubt; see the notes after the results.", "structure": {"cell": {"a": 6.226, "c": 5.913}, "sites": [["Co", "4a", 0, 0, 0], ["Ru", "4a", 0, 0, 0.4951], ["O", "8b", 0, 0.1953, 0.2446], ["O", "8b", 0, 0.1951, 0.755]], "relaxed_in": "r²SCAN+U (U = 2.3 eV on Co)", "starting_structure": "a calculated one from the Alexandria database"}, "values": {"filled_shells": {"Co 3d": {"electrons_per_atom": 7.1, "centre_eV": -3.01, "lower_mark_eV": -6.0, "upper_mark_eV": -1.2}, "Ru 4d": {"electrons_per_atom": 5.7, "centre_eV": -3.82, "lower_mark_eV": -7.5, "upper_mark_eV": -0.4}, "O 2p": {"electrons_per_atom": 4.8, "centre_eV": -4.35, "lower_mark_eV": -7.2, "upper_mark_eV": -1.3}}, "mean_states_per_eV_per_atom_in_ranges_from_the_fermi_level": {"−1.5 to 0 eV": 0.59, "−0.3 to 0 eV": 0.47, "0 to 0.3 eV": 0.32, "0 to 1.5 eV": 0.34}, "shares_at_the_fermi_level_percent": {"Ru 4d": 49, "O 2p": 40, "Co 3d": 9, "the rest": 2}}, "ground_state": {"method": "r²SCAN+U", "program": "our DFT code", "energy_above_hull_meV_per_atom": 37, "magnetic_order": "ferromagnetic"}, "notes_on_the_results": {"notes": ["Within 1.5 eV of the Fermi level the density of states, per eV and atom and averaged over about 0.1 eV, is highest (0.90) at the lower end of that range. Within 1.5 eV of the Fermi level it is lowest (0.15) at +1.45 eV.", "The remaining notes are on the crystal's structure and ground state.", "Another structure of this formula, one from our own calculations in space group Cmmm, lies 8 meV per atom below the crystal.", "The crystal comes out as a metal with its U, which suits insulators: a U favours moments, and an order of charges or orbitals that would open a gap can be missed.", "The ground state leaves out spin–orbit coupling, which is strong on Ru, and can change or remove the moments, and with them the order and any gap."]}, "run_times": {"this_property": ["Our DFT code, r²SCAN+U single point with density of states (12 atoms, 8×8×8 k-mesh, 15×15×15 k-mesh for the density of states, spin-polarised): 61 s on 16 vCPUs (AMD EPYC)."]}}